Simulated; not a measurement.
{"formula": "CaCuPuSe3", "space_group": "Cmcm", "property": "effective masses", "method": {"name": "r²SCAN without spin–orbit coupling or phonons, as the bare bands' conductivity masses, averaged over each edge's carriers at 300 K", "program": "The DFT code and BoltzTraP2 26.3.1", "known_error": "We have no test on magnets or on bands as narrow as its electrons', whose masses depend strongly on the functional, and whose real carriers often hop as small polarons."}, "notes": ["A carrier's mass is the harmonic mean over directions.", "The distance to the next band is the least at one k-point, among the states within 0.1 eV of the edge.", "A density-of-states mass is that of one band with both spins which would hold as many carriers.", "The moments are held in their order, which a real crystal may have lost at 300 K. Another order, even of nearly the same energy, can halve or double a heavy mass.", "In reality an actinide's 5f bands are much changed by spin–orbit coupling and by correlation, which are left out, so the figures for any edge that is made of them are only a rough guide.", "Coordinates of k are in the reciprocal axes of the conventional cell.", "The remaining notes are on the crystal's structure and ground state.", "A partly filled 5f shell has several states in r²SCAN, and a calculation can end in one that is up to 0.1 eV per atom above the lowest, with another gap and another ranking of the magnetic orders.", "r²SCAN puts the filled 5f levels of plutonium too high and the empty ones too low, so the real gap may be much wider than r²SCAN's.", "r²SCAN can choose the wrong magnetic order, or give one to a crystal that really has none."], "caution": "Some of these results are doubtful; see the notes after them.", "structure": {"cell": {"a": 4.032, "b": 13.212, "c": 10.901}, "sites": [["Ca", "4c", 0, 0.2436, 0.25], ["Cu", "4c", 0, 0.5252, 0.25], ["Pu", "4a", 0, 0, 0], ["Se", "4c", 0, 0.9129, 0.25], ["Se", "8f", 0, 0.3562, 0.5794]], "relaxed_in": "r²SCAN", "starting_structure": "a calculated one from the Alexandria database"}, "values": {"electron_mass_mₑ": 9.8, "electron_masses_by_direction_mₑ": {"along c": 5.2, "along a": 11, "along b": 43}, "electron_density_of_states_mass_mₑ": 11, "effective_density_of_conduction_states_at_300_K_per_cm3": 8.7e+20, "conduction_bottom_at": "near k = (0.43, 0, 0)", "distance_to_the_next_conduction_band_of_its_spin_eV": 0.0, "distance_to_the_conduction_bottom_of_the_other_spin_eV": 0.79, "hole_mass_mₑ": 1.1, "hole_masses_by_direction_mₑ": {"along c": 0.56, "along a": 1.4, "along b": 6.8}, "hole_density_of_states_mass_mₑ": 1.3, "effective_density_of_valence_states_at_300_K_per_cm3": 3.8e+19, "valence_top_at": "Γ", "distance_to_the_next_valence_band_of_its_spin_eV": 0.22, "distance_to_the_valence_top_of_the_other_spin_eV": 0.8}, "ground_state": {"method": "r²SCAN", "program": "dft", "energy_above_hull_meV_per_atom": null, "magnetic_order": "ferromagnetic", "kind_of_order_is_decided_in_this_method": false}, "notes_on_the_results": {"notes": ["HSE06 puts the conduction bottom at zone-boundary point k = (0, 1, 0), so the electrons' masses may differ from these.", "The gap of these bands, 0.44 eV, is well under HSE06's, 1.45, so their edges may be other states than the real ones, or have other shapes.", "The remaining notes are on the crystal's structure and ground state.", "The ground state's moments on plutonium are the spins alone, without the orbital moments that spin–orbit coupling brings. The real moments on plutonium, and their order, may be quite different, or they may vanish.", "The magnetic order is undecided, since the lowest states are too close to rank with confidence.", "The magnetic order is in doubt, since the runs that ranked the orders may have filled the orbitals differently.", "A run with spin–orbit coupling can settle in several states, so it was started both afresh and from the saved density of a run without the coupling. The start from the density gives the values with the coupling, since it ended 24 meV per Pu atom below the fresh start, which had a gap of 0.37 eV. These starts can't rule out a still lower state. Each run that read the density was on the DFT code, and its time includes a repeat of the run that saved it."]}, "run_times": {"this_property": ["r²SCAN single point with band energies, 6 runs (12 atoms, 162 k-points, spin-polarised): from 2.8 min (bands at 50 k-points) to 11 min (bands at 2 k-points) on 16 vCPUs, summing to 33 min.", "BoltzTraP2, band interpolation and Boltzmann transport (12 atoms, 10 bands, 535 irreducible k-points): 6 s on 4 vCPUs (AMD EPYC).", "Together these used 8.8 vCPU-hours."]}}